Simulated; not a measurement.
{"formula": "Rb2SnGe3O9", "space_group": "P6_3/m", "property": "Mössbauer parameters", "of": {"nucleus": "119Sn"}, "method": {"name": "r²SCAN", "program": "dft", "known_error": "In our tests its isomer shifts missed 27 measured ones by 0.12 mm/s on average, and its splittings were typically a quarter off, and too large for tin(II)."}, "notes": ["The parameters are for atoms at rest. Velocities are for the γ ray of 23.87 keV. The splitting has the sign of eQVzz, for the excited level's tabulated quadrupole moment Q of −132 mb (Stone, IAEA, INDC(NDS)-0833, 2021).", "The isomer shift is against CaSnO₃ or SnO₂, from the density at the nucleus by a straight line that is fitted to the measured shifts of 27 sites. How well it ranks similar crystals hasn't been tested.", "Spin–orbit coupling is left out, which can move the gradients at and beside Sn. In our tests it moved some heavy elements' by next to nothing, and Bi's in Bi₂Se₃ by over half.", "The remaining notes are on the crystal's structure and ground state.", "The gap in r²SCAN is typically 20 to 30% too narrow, by our tests."], "values": {"sites": {"Sn": {"isomer_shift_mm_per_s": -0.12, "quadrupole_splitting_mm_per_s": 0.17, "Vzz_1e21_V_per_m2": -1.99, "asymmetry": 0, "Vzz_axis": "along c"}}}, "structure": {"cell": {"a": 7.15, "c": 10.483}, "sites": [["Rb", "4f", "1/3", "2/3", 0.0568], ["Sn", "2b", 0, 0, 0], ["Ge", "6h", 0.3719, 0.1291, 0.25], ["O", "6h", 0.4828, 0.4121, 0.25], ["O", "12i", 0.013, 0.7684, 0.6083]], "relaxed_in": "r²SCAN", "starting_structure": "a guess, made by putting other elements into another crystal's structure, and relaxing or resizing it with learned potentials"}, "ground_state": {"method": "r²SCAN", "program": "dft", "energy_above_hull_meV_per_atom": 0, "magnetic_order": "none"}, "notes_on_the_results": {"notes": ["By Löwdin's projections, Sn's valence shell holds 0.77 s and 1.43 p electrons, of which the p orbital along the axis of Vzz holds 0.48 electrons, and the two across it 0.47 each on average. These counts move charge from anions to cations, so they compare only between sites with like neighbours, and to about 0.03 electron. In our tests an imbalance of under 0.2 electron followed the gradient poorly. In a few test crystals an s electron was worth about +3.6 mm/s of shift, and a p electron −0.4."]}, "run_times": {"this_property": ["r²SCAN single point with electric field gradients (30 atoms, 108 k-points): 18 s on 16 vCPUs (Intel Xeon).", "r²SCAN single point (30 atoms, 108 k-points): 16 s on 16 vCPUs (Intel Xeon).", "Together these used 9.1 vCPU-minutes."]}}